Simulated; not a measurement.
{"series": "Permittivity and gap: perovskite BaTiO₃ with 1 M for Ba and 1 Al for Ti in 8 formula units, with its cations in a quasi-random order, stress-free", "what_changes": "M", "about": "These values are gathered from the members' own records, and the series may have further members that aren't given here. A pair of members is compared in the methods that have both. The methods disagree on it if two put it in opposite orders, each by more than any stated margin, and it's otherwise too close to tell if one is within that margin. Signs are counted likewise. A percentage is null where the mean size is within the margin. Agreement between methods doesn't show that they're right.", "quantities": [{"quantity": "1000 over the mean static permittivity", "methods_and_checks": ["DFT in VASP at 0 K, in small ordered cells, from structures that the learned potential PET-MAD proposed. Each functional has its own relaxations. A ferroelectric cell's permittivity is that of one frozen domain. So a dopant or strain that makes it more polar can lower it here, and yet raise it at room temperature, by bringing the Curie point nearer. No such permittivity has a check against measurements. Of the checks against measurements that bear on such cells, r²SCAN+rVV10 passed 2 and missed 3, as the members' records say. It missed the check of changes with doping and alloying. A doped cell is one arrangement in one shape of cell, either of which can decide the sign of a change."], "members": [{"member": "La", "note": "By formal charges, its ions' shifts give a polarisation in µC/cm² of 14.2 in r²SCAN+rVV10, 14.1 in PBEsol and 8.3 in the LDA. Its own record lists a doubt.", "r²SCAN+rVV10": 10.8, "PBEsol": 9.7, "LDA": 5.1}, {"member": "Nd", "note": "By formal charges, its ions' shifts give a polarisation in µC/cm² of 15.6 in r²SCAN+rVV10, 15.7 in PBEsol and 11.1 in the LDA. Its own record lists a doubt.", "r²SCAN+rVV10": 11.4, "PBEsol": 9.9, "LDA": 6.6}, {"member": "Y", "note": "By formal charges, its ions' shifts give a polarisation in µC/cm² of 21.3 in r²SCAN+rVV10, 22.3 in PBEsol and 18.3 in the LDA. Its own record lists a doubt.", "r²SCAN+rVV10": 9.6, "PBEsol": 8.8, "LDA": 6.8}], "agreement": {"margin": 0.3, "all methods": {"on_each_member's_sign": {"agree": 3, "disagree": 0}, "on_each_pair's_order": {"agree": 0, "disagree": 1, "too_close_to_tell": 2}}, "PBEsol against r²SCAN+rVV10": {"on_each_member's_sign": {"agree": 3, "disagree": 0}, "on_each_pair's_order": {"agree": 2, "disagree": 0, "too_close_to_tell": 1}, "mean_difference": -1.13, "mean_absolute_difference_as_percent_of_the_mean_size": 10.7, "mean_absolute_difference_in_changes_between_members_as_percent_of_their_mean_size": 38.9}, "LDA against r²SCAN+rVV10": {"on_each_member's_sign": {"agree": 3, "disagree": 0}, "on_each_pair's_order": {"agree": 1, "disagree": 1, "too_close_to_tell": 1}, "mean_difference": -4.43, "mean_absolute_difference_as_percent_of_the_mean_size": 41.8, "mean_absolute_difference_in_changes_between_members_as_percent_of_their_mean_size": 161.1}}}, {"quantity": "the permittivity between fields of ±1 MV/cm along the most polarisable axis", "methods_and_checks": ["DFT in VASP at 0 K, in small ordered cells, from structures that the learned potential PET-MAD proposed. Each functional has its own relaxations. Of the checks against measurements that bear on such cells, r²SCAN+rVV10 passed none and missed 1, as the members' records say. A doped cell is one arrangement in one shape of cell, either of which can decide the sign of a change."], "members": [{"member": "La", "note": "The field switches it in every functional. Its own record lists a doubt.", "r²SCAN+rVV10": 217.0, "PBEsol": 219.0, "LDA": 186.0}, {"member": "Nd", "note": "The field switches it in every functional. Its own record lists a doubt.", "r²SCAN+rVV10": 221.0, "PBEsol": 224.0, "LDA": 193.0}, {"member": "Y", "note": "The field switches it in r²SCAN+rVV10 and PBEsol. Its own record lists a doubt.", "r²SCAN+rVV10": 177.0, "PBEsol": 169.0, "LDA": 158.0}], "agreement": {"margin": 5.8, "all methods": {"on_each_member's_sign": {"agree": 3, "disagree": 0}, "on_each_pair's_order": {"agree": 2, "disagree": 0, "too_close_to_tell": 1}}, "PBEsol against r²SCAN+rVV10": {"on_each_member's_sign": {"agree": 3, "disagree": 0}, "on_each_pair's_order": {"agree": 2, "disagree": 0, "too_close_to_tell": 1}, "mean_difference": -1.0, "mean_absolute_difference_as_percent_of_the_mean_size": 2.1, "mean_absolute_difference_in_changes_between_members_as_percent_of_their_mean_size": 25.0}, "LDA against r²SCAN+rVV10": {"on_each_member's_sign": {"agree": 3, "disagree": 0}, "on_each_pair's_order": {"agree": 2, "disagree": 0, "too_close_to_tell": 1}, "mean_difference": -26.0, "mean_absolute_difference_as_percent_of_the_mean_size": 12.7, "mean_absolute_difference_in_changes_between_members_as_percent_of_their_mean_size": 27.3}}}, {"quantity": "the gap, in eV", "methods_and_checks": ["DFT in VASP at 0 K, in small ordered cells, from structures that the learned potential PET-MAD proposed. Each functional has its own relaxations, but for the hybrids and any G₀W₀, which are on the r²SCAN+rVV10 structures. Of the checks against measurements that bear on such cells, HSE06 passed 1 and missed none, as the members' records say. A doped cell is one arrangement in one shape of cell, either of which can decide the sign of a change."], "members": [{"member": "La", "note": "Its own record lists a doubt.", "r²SCAN+rVV10": 2.49, "PBEsol": 2.12, "LDA": 1.94, "HSE06": 3.6, "dielectric-dependent hybrid": 3.59}, {"member": "Nd", "note": "Its own record lists a doubt.", "r²SCAN+rVV10": 2.52, "PBEsol": 2.15, "LDA": 1.99, "HSE06": 3.64, "dielectric-dependent hybrid": 3.64}, {"member": "Y", "note": "Its own record lists a doubt.", "r²SCAN+rVV10": 2.51, "PBEsol": 2.09, "LDA": 1.99, "HSE06": 3.63, "dielectric-dependent hybrid": 3.65}], "agreement": {"margin": 0.02, "all methods": {"on_each_member's_sign": {"agree": 3, "disagree": 0}, "on_each_pair's_order": {"agree": 1, "disagree": 1, "too_close_to_tell": 1}}, "PBEsol against r²SCAN+rVV10": {"on_each_member's_sign": {"agree": 3, "disagree": 0}, "on_each_pair's_order": {"agree": 1, "disagree": 0, "too_close_to_tell": 2}, "mean_difference": -0.387, "mean_absolute_difference_as_percent_of_the_mean_size": 15.4, "mean_absolute_difference_in_changes_between_members_as_percent_of_their_mean_size": null}, "LDA against r²SCAN+rVV10": {"on_each_member's_sign": {"agree": 3, "disagree": 0}, "on_each_pair's_order": {"agree": 1, "disagree": 0, "too_close_to_tell": 2}, "mean_difference": -0.533, "mean_absolute_difference_as_percent_of_the_mean_size": 21.3, "mean_absolute_difference_in_changes_between_members_as_percent_of_their_mean_size": null}, "HSE06 against r²SCAN+rVV10": {"on_each_member's_sign": {"agree": 3, "disagree": 0}, "on_each_pair's_order": {"agree": 1, "disagree": 0, "too_close_to_tell": 2}, "mean_difference": 1.12, "mean_absolute_difference_as_percent_of_the_mean_size": 44.5, "mean_absolute_difference_in_changes_between_members_as_percent_of_their_mean_size": null}, "dielectric-dependent hybrid against r²SCAN+rVV10": {"on_each_member's_sign": {"agree": 3, "disagree": 0}, "on_each_pair's_order": {"agree": 1, "disagree": 0, "too_close_to_tell": 2}, "mean_difference": 1.12, "mean_absolute_difference_as_percent_of_the_mean_size": 44.7, "mean_absolute_difference_in_changes_between_members_as_percent_of_their_mean_size": null}}}]}